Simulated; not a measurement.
{"material": "amorphous Sc₀.₆Zr₀.₄O₁.₇ on monolayer MoS₂", "family": "amorphous insulators on monolayer channels", "design": {"channel": "MoS2", "host": "Sc", "guest": "Zr", "share": 0.4, "nitrogen": 0}, "what": "one periodic stack of amorphous Sc₀.₆Zr₀.₄O₁.₇ and monolayer MoS₂, with two interfaces", "formula": "Mo12Sc26Zr17H8O77S24", "method": "A stack is periodic, with one perfect trigonal prismatic sheet of 12 formula units between the two faces of a film of the insulator. The film was melted and quenched alone by the learned potential PET-MAD, with every mass set to 25 u, and four hydrogens on each face, which extra anions balance (two H₂O in an oxide). Restraints kept it within 21 Å, the anions apart, and each hydrogen on an anion near its face. That potential, with D3's dispersion, laid the sheet on the film and set the stack's height. Then r²SCAN+rVV10 relaxed its atoms for up to about eight steps at Γ, and r²SCAN at one other k-point lined up the sheet and the film's middle by the potentials at their atoms. The insulator's edges are medians over 6 cells of the glass alone, which PET-MAD quenched and r²SCAN relaxed. They are from PBE0 with 1/ε∞ of exact exchange, in one snapshot of PET-MAD's zero-point and 300 K vibrations. The sheet is cut from the 2H crystal, as r²SCAN+rVV10 relaxes that. Its edges are the free sheet's in HSE06, each moved as spin–orbit coupling moves r²SCAN's. The code is our DFT code, but for the crystal, the spin–orbit shifts and the glass's ε∞, which are VASP's.", "check_against_measurements": {"summary": "This method failed its check, against 20 barriers for holes by photoemission on MoS₂ and WS₂ of one or more layers. A change of insulator was 1.31 eV off (root mean square), where 0.5 was allowed and predicting no change gives 1.28. The values were 1.0 eV off, and the worst, one each of TiO₂ and ZnO, 2.5 eV. Three changes of channel on silica were 0.95 eV off, against 0.57. Six conduction edges by internal photoemission were from 0.4 eV too low to 1.4 eV too high. These figures are from before hydrogen was tethered to the anions in the melt. The channel's gap, which the barrier for electrons subtracts, is unchecked, as are the density, the permittivity and the bonds.", "properties": {}}, "caveats": ["The barriers rest on the dipoles of the film's faces, which the potential and the assumed amount of hydrogen set, and the standard errors leave that out. The potential feels no long-range field, and nothing keeps a film unpolarised. So a stack's barriers are for the film's middle, between faces whose own can differ by 2 eV. An insulator that is grown on a sheet may meet it quite differently, and its screening of the sheet's gap isn't included.", "A stack has a gap if r²SCAN gives it over 0.3 eV at its one k-point. The others are averaged in, and the mean is unsound if they are the majority.", "By our own rule, a cell is partly crystallised if its cations' strongest Bragg peak is over half a perfect crystal's. Glassy ones have 0.15 to 0.4 of it, and some lie between.", "The hybrid's gaps of these glasses can miss those of real films by about 2 eV either way. Silica's is 9.9 eV against a measured 8.9 (Afanas'ev and Stesmans, 2000).", "The quick quench leaves defects in some films, such as molecules of water, or silicon with under four anions."], "this_stack": {"electron_barrier_ev": 2.526, "hole_barrier_ev": 1.022, "r2scan_gap_at_one_k_point_ev": 2.046}, "mean_of_all_stacks": {"electron_barrier_ev": 2.392, "hole_barrier_ev": 1.156, "percent_with_a_gap": 100.0}, "partly_crystallised": false, "strongest_bragg_peak_of_the_cations": 0.359, "closest_pair_across_without_hydrogen": {"atoms": "S–O", "angstrom": 2.87}, "hydrogens_on_no_anion": 0, "oxygens_with_two_or_more_hydrogens": 1, "quench_ps": 14.4, "structure_from_learned_potential": {"lattice_angstrom": [[11.0, 0.0, 0.0], [-5.5, 9.526, 0.0], [0.0, 0.0, 22.951]], "sites_fractional": [["Mo", 0.1813, 0.6703, 0.0656], ["S", 0.8509, 0.3361, 0.9989], ["S", 0.8498, 0.3374, 0.1327], ["Mo", 0.3464, 0.0026, 0.0647], ["S", 0.0157, 0.6693, 0.997], ["S", 0.014, 0.6723, 0.1322], ["Mo", 0.1802, 0.1701, 0.0648], ["S", 0.8466, 0.8394, 0.9974], ["S", 0.8481, 0.8379, 0.1321], ["Mo", 0.3468, 0.5031, 0.0658], ["S", 0.0139, 0.1706, 0.9972], ["S", 0.0148, 0.1696, 0.1333], ["Mo", 0.5138, 0.8368, 0.066], ["S", 0.1814, 0.5035, 0.998], ["S", 0.181, 0.5041, 0.1341], ["Mo", 0.5115, 0.3349, 0.0647], ["S", 0.1812, 0.0041, 0.9965], ["S", 0.1794, 0.0028, 0.132], ["Mo", 0.6802, 0.6708, 0.0647], ["S", 0.3465, 0.3372, 0.9972], ["S", 0.3462, 0.3358, 0.133], ["Mo", 0.8478, 0.0049, 0.0654], ["S", 0.5124, 0.6701, 0.9977], ["S", 0.5145, 0.6695, 0.1337], ["Mo", 0.6809, 0.1695, 0.0654], ["S", 0.3482, 0.8369, 0.9979], ["S", 0.3467, 0.8376, 0.1334], ["Mo", 0.8494, 0.5035, 0.0649], ["S", 0.5142, 0.1694, 0.9972], ["S", 0.5113, 0.1689, 0.1322], ["Mo", 0.014, 0.8371, 0.064], ["S", 0.6802, 0.5016, 0.9975], ["S", 0.6804, 0.5028, 0.1314], ["Mo", 0.0164, 0.3366, 0.066], ["S", 0.6808, 0.0034, 0.9981], ["S", 0.6812, 0.0039, 0.1338], ["O", 0.3551, 0.8546, 0.7676], ["O", 0.3351, 0.1166, 0.6394], ["O", 0.6524, 0.4586, 0.8155], ["Sc", 0.1588, 0.0729, 0.4869], ["O", 0.1765, 0.3521, 0.4093], ["O", 0.603, 0.9917, 0.8652], ["O", 0.7234, 0.452, 0.3505], ["O", 0.8179, 0.0135, 0.6431], ["Zr", 0.1695, 0.7514, 0.409], ["Zr", 0.5352, 0.36, 0.5346], ["O", 0.0476, 0.9981, 0.8492], ["O", 0.3142, 0.0794, 0.2734], ["Zr", 0.6348, 0.3569, 0.7353], ["O", 0.1844, 0.4933, 0.5524], ["Zr", 0.0063, 0.381, 0.7656], ["O", 0.0181, 0.0232, 0.4163], ["O", 0.552, 0.7856, 0.2995], ["Sc", 0.4131, 0.0257, 0.5794], ["O", 0.1236, 0.2792, 0.7611], ["O", 0.6126, 0.0567, 0.4456], ["Sc", 0.4153, 0.6014, 0.4467], ["O", 0.1962, 0.8661, 0.5794], ["Zr", 0.6941, 0.168, 0.8237], ["O", 0.046, 0.5181, 0.8372], ["O", 0.5354, 0.1579, 0.7741], ["O", 0.3864, 0.906, 0.5036], ["Sc", 0.6658, 0.5308, 0.4213], ["O", 0.6751, 0.2318, 0.6748], ["Sc", 0.353, 0.0159, 0.7212], ["O", 0.6415, 0.7406, 0.8383], ["O", 0.119, 0.1715, 0.3176], ["O", 0.7541, 0.7059, 0.363], ["O", 0.1138, 0.5861, 0.7246], ["O", 0.9048, 0.283, 0.3223], ["O", 0.7566, 0.5101, 0.5558], ["O", 0.9573, 0.3305, 0.6789], ["Sc", 0.8937, 0.6396, 0.3154], ["O", 0.9116, 0.9383, 0.7402], ["Sc", 0.407, 0.5696, 0.5971], ["O", 0.6203, 0.0282, 0.5706], ["O", 0.0663, 0.6931, 0.4894], ["Sc", 0.7498, 0.8064, 0.6804], ["O", 0.2174, 0.9641, 0.4292], ["Sc", 0.5316, 0.5512, 0.787], ["O", 0.3686, 0.3696, 0.8438], ["O", 0.7674, 0.6672, 0.2529], ["Sc", 0.1989, 0.1889, 0.8125], ["O", 0.5748, 0.1408, 0.3483], ["O", 0.8931, 0.2813, 0.4396], ["O", 0.515, 0.494, 0.4818], ["O", 0.6204, 0.2477, 0.5673], ["O", 0.3682, 0.2048, 0.372], ["O", 0.017, 0.947, 0.5448], ["O", 0.9972, 0.5828, 0.6099], ["Sc", 0.9379, 0.0826, 0.5678], ["O", 0.4432, 0.9514, 0.659], ["Zr", 0.0476, 0.4691, 0.2968], ["Sc", 0.8503, 0.8023, 0.8078], ["O", 0.0265, 0.5687, 0.3642], ["Zr", 0.5179, 0.8188, 0.8171], ["O", 0.4449, 0.6927, 0.5263], ["Zr", 0.3028, 0.2816, 0.6722], ["O", 0.2686, 0.1409, 0.7455], ["Sc", 0.1233, 0.4954, 0.6371], ["O", 0.7219, 0.6749, 0.7429], ["Zr", 0.1621, 0.7101, 0.7951], ["Zr", 0.8103, 0.8729, 0.4307], ["O", 0.6417, 0.3165, 0.4526], ["O", 0.8571, 0.1708, 0.7812], ["O", 0.465, 0.4144, 0.2787], ["Sc", 0.651, 0.0429, 0.6605], ["Sc", 0.4995, 0.25, 0.2997], ["Sc", 0.1208, 0.9561, 0.6323], ["O", 0.7778, 0.496, 0.6783], ["O", 0.0941, 0.1356, 0.6425], ["O", 0.2997, 0.6851, 0.6236], ["Sc", 0.5714, 0.8928, 0.5055], ["O", 0.4782, 0.5284, 0.376], ["Sc", 0.1691, 0.0249, 0.3472], ["Zr", 0.9323, 0.7068, 0.5464], ["O", 0.2355, 0.4815, 0.2917], ["Zr", 0.8046, 0.3827, 0.6154], ["O", 0.7543, 0.3128, 0.8858], ["Zr", 0.8384, 0.5018, 0.8501], ["O", 0.481, 0.4024, 0.7207], ["O", 0.5821, 0.7927, 0.4266], ["O", 0.8538, 0.6876, 0.8854], ["O", 0.3108, 0.7321, 0.8629], ["O", 0.0692, 0.8142, 0.3414], ["O", 0.9026, 0.2922, 0.5574], ["Zr", 0.0819, 0.3795, 0.4838], ["Zr", 0.5927, 0.636, 0.3027], ["Sc", 0.9752, 0.1728, 0.3732], ["O", 0.8156, 0.7053, 0.4726], ["O", 0.6129, 0.9084, 0.7349], ["Sc", 0.9576, 0.1188, 0.7099], ["O", 0.377, 0.1582, 0.5062], ["Sc", 0.7298, 0.201, 0.5061], ["O", 0.3724, 0.88, 0.3823], ["O", 0.7932, 0.9728, 0.5028], ["Sc", 0.9642, 0.6725, 0.6923], ["O", 0.7886, 0.0011, 0.3687], ["O", 0.9681, 0.6934, 0.7894], ["Sc", 0.5767, 0.9256, 0.361], ["Sc", 0.2431, 0.7147, 0.5399], ["Sc", 0.4167, 0.7565, 0.6954], ["O", 0.8193, 0.3835, 0.7759], ["O", 0.2659, 0.4415, 0.6604], ["O", 0.9079, 0.7771, 0.6335], ["O", 0.099, 0.2152, 0.5135], ["O", 0.2315, 0.6094, 0.4478], ["O", 0.4105, 0.636, 0.7658], ["O", 0.4322, 0.3906, 0.5983], ["Zr", 0.2937, 0.3612, 0.3341], ["Sc", 0.7571, 0.298, 0.3798], ["O", 0.683, 0.3164, 0.2438], ["O", 0.9369, 0.5341, 0.2531], ["Zr", 0.4378, 0.079, 0.4284], ["O", 0.1482, 0.8591, 0.7046], ["O", 0.5551, 0.7176, 0.6461], ["H", 0.2847, 0.0409, 0.2349], ["H", 0.6919, 0.2545, 0.2166], ["H", 0.7795, 0.4035, 0.2456], ["H", 0.7595, 0.6264, 0.2148], ["H", 0.0489, 0.9796, 0.8903], ["H", 0.2769, 0.6593, 0.892], ["H", 0.4294, 0.3602, 0.8714], ["H", 0.7871, 0.6803, 0.9143]]}, "structure_after_r2scan": {"lattice_angstrom": [[11.0, 0.0, 0.0], [-5.5, 9.526, 0.0], [0.0, 0.0, 22.951]], "sites_fractional": [["Mo", 0.2468, 0.668, 0.0602], ["S", 0.9146, 0.3342, 0.9935], ["S", 0.9131, 0.3345, 0.1295], ["Mo", 0.4124, 0.9996, 0.06], ["S", 0.0787, 0.6676, 0.9923], ["S", 0.0808, 0.6681, 0.1286], ["Mo", 0.2464, 0.168, 0.0609], ["S", 0.9139, 0.8384, 0.9943], ["S", 0.9139, 0.835, 0.1297], ["Mo", 0.4134, 0.501, 0.0607], ["S", 0.0795, 0.1685, 0.9933], ["S", 0.0815, 0.1692, 0.1299], ["Mo", 0.58, 0.8349, 0.0609], ["S", 0.2464, 0.5005, 0.9925], ["S", 0.2478, 0.5027, 0.129], ["Mo", 0.5789, 0.3327, 0.0607], ["S", 0.2453, 0.0009, 0.9923], ["S", 0.2465, 0.0004, 0.1284], ["Mo", 0.7468, 0.6688, 0.0612], ["S", 0.4132, 0.3339, 0.9926], ["S", 0.4132, 0.334, 0.1289], ["Mo", 0.9136, 0.0028, 0.0623], ["S", 0.5802, 0.668, 0.9927], ["S", 0.579, 0.6679, 0.129], ["Mo", 0.7461, 0.1676, 0.0608], ["S", 0.4143, 0.8342, 0.9923], ["S", 0.4126, 0.8341, 0.1286], ["Mo", 0.9137, 0.501, 0.0611], ["S", 0.5791, 0.1662, 0.9924], ["S", 0.5768, 0.1642, 0.1278], ["Mo", 0.0792, 0.8343, 0.0608], ["S", 0.7462, 0.5004, 0.9937], ["S", 0.7458, 0.5005, 0.1284], ["Mo", 0.0806, 0.3351, 0.0616], ["S", 0.7478, 0.0017, 0.993], ["S", 0.7453, 0.0014, 0.1296], ["O", 0.3443, 0.8588, 0.767], ["O", 0.3193, 0.119, 0.6421], ["O", 0.6366, 0.46, 0.8181], ["Sc", 0.1401, 0.0759, 0.4865], ["O", 0.1535, 0.3494, 0.41], ["O", 0.5913, 0.9941, 0.8675], ["O", 0.6905, 0.4437, 0.3483], ["O", 0.8009, 0.0146, 0.6436], ["Zr", 0.1445, 0.7481, 0.4112], ["Zr", 0.5129, 0.3626, 0.5356], ["O", 0.0292, 0.9985, 0.85], ["O", 0.3, 0.0802, 0.2759], ["Zr", 0.6186, 0.3576, 0.7386], ["O", 0.1693, 0.4945, 0.5527], ["Zr", 0.9934, 0.3846, 0.7668], ["O", 0.9972, 0.0221, 0.4167], ["O", 0.5291, 0.7824, 0.3004], ["Sc", 0.3973, 0.0315, 0.5811], ["O", 0.1127, 0.282, 0.7591], ["O", 0.5959, 0.0617, 0.4468], ["Sc", 0.3958, 0.6052, 0.4475], ["O", 0.184, 0.8712, 0.582], ["Zr", 0.6857, 0.1734, 0.8279], ["O", 0.0344, 0.5247, 0.837], ["O", 0.5249, 0.1591, 0.7774], ["O", 0.3707, 0.9116, 0.5048], ["Sc", 0.6438, 0.5279, 0.4223], ["O", 0.6545, 0.2348, 0.6751], ["Sc", 0.3421, 0.0211, 0.7226], ["O", 0.6225, 0.7413, 0.84], ["O", 0.0984, 0.169, 0.3184], ["O", 0.733, 0.7028, 0.3631], ["O", 0.0958, 0.587, 0.7241], ["O", 0.8795, 0.2807, 0.3223], ["O", 0.7312, 0.5162, 0.5606], ["O", 0.9387, 0.3273, 0.6808], ["Sc", 0.8706, 0.6375, 0.3157], ["O", 0.8958, 0.9411, 0.7409], ["Sc", 0.3851, 0.5691, 0.5964], ["O", 0.6108, 0.0379, 0.5705], ["O", 0.0482, 0.6941, 0.4922], ["Sc", 0.7287, 0.8088, 0.6823], ["O", 0.1933, 0.9602, 0.4302], ["Sc", 0.5142, 0.5531, 0.7888], ["O", 0.3489, 0.3709, 0.8446], ["O", 0.7425, 0.6594, 0.2522], ["Sc", 0.1805, 0.1892, 0.8133], ["O", 0.5564, 0.1411, 0.3496], ["O", 0.8729, 0.2766, 0.4401], ["O", 0.4963, 0.5001, 0.4833], ["O", 0.5972, 0.2506, 0.5683], ["O", 0.3474, 0.2045, 0.3741], ["O", 0.0026, 0.9466, 0.5456], ["O", 0.9775, 0.5879, 0.6115], ["Sc", 0.919, 0.0715, 0.5687], ["O", 0.4294, 0.9536, 0.659], ["Zr", 0.0254, 0.4693, 0.3009], ["Sc", 0.8352, 0.8061, 0.8079], ["O", 0.9906, 0.5608, 0.3687], ["Zr", 0.5027, 0.8234, 0.817], ["O", 0.4227, 0.6974, 0.5266], ["Zr", 0.285, 0.2854, 0.6751], ["O", 0.2557, 0.1427, 0.748], ["Sc", 0.0995, 0.4917, 0.6366], ["O", 0.7039, 0.6777, 0.7446], ["Zr", 0.148, 0.7162, 0.793], ["Zr", 0.7901, 0.8697, 0.4302], ["O", 0.6336, 0.3314, 0.4549], ["O", 0.8488, 0.175, 0.786], ["O", 0.4424, 0.4135, 0.2796], ["Sc", 0.6366, 0.0479, 0.6608], ["Sc", 0.4854, 0.2565, 0.3037], ["Sc", 0.1068, 0.9583, 0.6355], ["O", 0.7625, 0.4993, 0.6829], ["O", 0.0778, 0.1347, 0.6439], ["O", 0.278, 0.6845, 0.6246], ["Sc", 0.5563, 0.8973, 0.5065], ["O", 0.4559, 0.5276, 0.377], ["Sc", 0.1498, 0.0231, 0.3469], ["Zr", 0.912, 0.7085, 0.5482], ["O", 0.2101, 0.4775, 0.2933], ["Zr", 0.7811, 0.3898, 0.6161], ["O", 0.7509, 0.3211, 0.8897], ["Zr", 0.8263, 0.5079, 0.8513], ["O", 0.4657, 0.4045, 0.7222], ["O", 0.5628, 0.795, 0.4274], ["O", 0.8268, 0.6866, 0.8866], ["O", 0.2939, 0.7381, 0.8623], ["O", 0.0488, 0.8112, 0.3413], ["O", 0.8856, 0.3169, 0.5568], ["Zr", 0.0609, 0.3813, 0.4847], ["Zr", 0.5697, 0.6323, 0.3033], ["Sc", 0.9526, 0.1708, 0.3742], ["O", 0.7981, 0.7038, 0.4725], ["O", 0.601, 0.909, 0.7343], ["Sc", 0.9404, 0.1217, 0.7103], ["O", 0.3571, 0.1605, 0.5056], ["Sc", 0.7113, 0.2087, 0.5076], ["O", 0.3507, 0.8784, 0.3842], ["O", 0.7735, 0.9638, 0.5042], ["Sc", 0.947, 0.675, 0.6932], ["O", 0.7675, 0.9987, 0.3686], ["O", 0.9503, 0.6949, 0.7907], ["Sc", 0.557, 0.9254, 0.3614], ["Sc", 0.2271, 0.7202, 0.5421], ["Sc", 0.4003, 0.7571, 0.6947], ["O", 0.8039, 0.3827, 0.7786], ["O", 0.2463, 0.4442, 0.6612], ["O", 0.8927, 0.7818, 0.6352], ["O", 0.0723, 0.2126, 0.5143], ["O", 0.209, 0.608, 0.4467], ["O", 0.395, 0.6388, 0.7667], ["O", 0.4079, 0.3895, 0.599], ["Zr", 0.2705, 0.3589, 0.3356], ["Sc", 0.7375, 0.2997, 0.3822], ["O", 0.6635, 0.3023, 0.243], ["O", 0.9213, 0.5362, 0.2542], ["Zr", 0.4136, 0.0718, 0.4294], ["O", 0.1345, 0.8602, 0.7084], ["O", 0.536, 0.7175, 0.6455], ["H", 0.2763, 0.036, 0.2381], ["H", 0.691, 0.2315, 0.2445], ["H", 0.7548, 0.3932, 0.2449], ["H", 0.7396, 0.6158, 0.2152], ["H", 0.0291, 0.9776, 0.8908], ["H", 0.2548, 0.6561, 0.887], ["H", 0.4093, 0.3615, 0.8725], ["H", 0.7417, 0.6734, 0.9049]]}, "definitions": "The barrier for holes is the channel's valence edge less the insulator's, and that for electrons is the insulator's conduction edge less the channel's. By our own rule, the glass's valence edge passes over one filled level for every 20 anions, which in oxides usually puts it 0.2 to 0.7 eV under the highest, and with nitrogen can put it further. Its conduction edge passes over up to as many empty levels that are spread over fewer than ten atoms.", "run_times": ["r²SCAN and HSE06 on the channel in our DFT code, 2 runs (3 to 12 atoms): 8 to 30 s each on 16 vCPUs (AMD EPYC, Intel Xeon).", "melt, quench and vibrations of the glass with PET-MAD, 6 runs (108 atoms): 1,836 to 2,384 s each on 4 vCPUs (AMD EPYC).", "r²SCAN relaxation of the glass in our DFT code, 6 runs (108 atoms): 117 to 609 s each on 16 vCPUs (AMD EPYC, Intel Xeon).", "levels of the glass in our DFT code, once with HSE06 and twice with dielectric-dependent PBE0, 6 runs (108 atoms): 247 to 283 s each on 16 vCPUs (AMD EPYC).", "melt and quench of the film with PET-MAD, 16 runs (128 atoms): 1,323 to 2,330 s each on 4 vCPUs (AMD EPYC).", "relaxation of the sheet on the film with PET-MAD and D3, 16 runs (164 atoms): 304 to 668 s each on 4 vCPUs (AMD EPYC).", "r²SCAN+rVV10 relaxation of the stack in our DFT code, 16 runs (164 atoms): 57 to 151 s each on 16 vCPUs (AMD EPYC, Intel Xeon)."]}